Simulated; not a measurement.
{"formula": "Ba2GeO4", "space_group": "P2_1/c", "property": "Seebeck coefficient against doping and temperature", "of": {"carriers": "electrons"}, "method": {"name": "Boltzmann equation at a constant relaxation time, on r²SCAN's bands with spin–orbit coupling", "program": "The DFT code and BoltzTraP2 26.3.1", "known_error": "In our only tests with gaps over 1 eV in r²SCAN, on three oxides and TiCoSb, whose gaps reach 2.2 eV, it fell short of all 14 measured coefficients, typically by a third. Our checks add no k-points between the lines that a note describes, so a value can occasionally be off by several times what they show, above all where many bands cross near an edge, as in a supercell."}, "notes": ["Each mass is that of one parabolic band with as many electrons and the same conductivity or Seebeck coefficient.", "The values without an axis are for grains of all orientations side by side. In so low a symmetry the axes are the conductivity's principal ones, which are found anew at each doping and temperature.", "While one sign of carrier conducts, the coefficient depends on how the relaxation time changes with energy, and not on its length. The second set of values has scattering in proportion to the density of states, which in doped crystals missed measurements by more, nearly always falling short, and sometimes had the wrong sign.", "The highest power factor is sought among the dopings of 10¹⁷ to 10²¹ per cm³ that give the coefficient the carriers' own sign, and leave the Fermi level within 0.5 eV of the gap.", "Doping only moves the Fermi level in the static crystal's bands, which is crude at 10²¹ per cm³. Phonon drag and polarons are left out, and whether the crystal can be so doped or so heated isn't calculated.", "The remaining notes are on the crystal's structure and ground state.", "The gap in r²SCAN is typically 20 to 30% too narrow, by our tests."], "caution": "Some of these results are doubtful; see the notes after them.", "structure": {"cell": {"a": 6.01, "b": 7.61, "c": 11.832, "beta": 118.13}, "sites": [["Ba", "4e", 0.0355, -0.0012, 0.3028], ["Ba", "4e", 0.3192, 0.658, 0.5793], ["Ge", "4e", 0.336, 0.2209, 0.5805], ["O", "4e", 0.1459, 0.1805, 0.1399], ["O", "4e", 0.231, 0.1826, 0.9269], ["O", "4e", 0.299, 0.5074, 0.073], ["O", "4e", 0.3457, 0.7222, 0.3249]], "relaxed_in": "r²SCAN", "starting_structure": "a calculated one from the Alexandria database"}, "values": {"net_doping_per_cm3": [1e+18, 1e+19, 1e+20, 1e+21], "seebeck_coefficient_microvolt_per_K": {"300 K": [-380, -192, -58, null], "600 K": [-470, -276, -108, null], "900 K": [-525, -329, -149, null]}, "seebeck_coefficient_with_scattering_by_density_of_states_microvolt_per_K": {"300 K": [-334, -150, -34, null], "600 K": [-421, -228, -69, null], "900 K": [-471, -275, -100, null]}, "seebeck_coefficient_by_axis_microvolt_per_K": {"best conducting": {"300 K": [-380, -192, -59, null], "600 K": [-472, -278, -111, null], "900 K": [-528, -331, -152, null]}, "second": {"300 K": [-380, -191, -58, null], "600 K": [-470, -276, -108, null], "900 K": [-525, -329, -149, null]}, "third": {"300 K": [-379, -191, -57, null], "600 K": [-469, -274, -106, null], "900 K": [-522, -326, -146, null]}}, "conductivity_over_relaxation_time_1e18_per_ohm_m_s": {"300 K": [0.067, 0.66, 6.1, null], "600 K": [0.064, 0.63, 5.9, null], "900 K": [0.06, 0.6, 5.7, null]}, "conductivity_over_relaxation_time_by_axis_1e18_per_ohm_m_s": {"best conducting": {"300 K": [0.073, 0.72, 6.8, null], "600 K": [0.07, 0.7, 6.6, null], "900 K": [0.067, 0.67, 6.4, null]}, "second": {"300 K": [0.064, 0.64, 5.9, null], "600 K": [0.061, 0.61, 5.7, null], "900 K": [0.058, 0.58, 5.5, null]}, "third": {"300 K": [0.063, 0.62, 5.6, null], "600 K": [0.059, 0.59, 5.4, null], "900 K": [0.056, 0.55, 5.1, null]}}, "fermi_level_above_the_conduction_band_bottom_eV": {"300 K": [-0.05, 0.02, 0.18, null], "600 K": [-0.15, -0.03, 0.16, null], "900 K": [-0.28, -0.1, 0.14, null]}, "conductivity_mass_in_electron_masses": {"300 K": [0.42, 0.43, 0.46, null], "600 K": [0.44, 0.45, 0.48, null], "900 K": [0.47, 0.47, 0.5, null]}, "seebeck_mass_in_electron_masses": {"300 K": [0.41, 0.41, 0.42, null], "600 K": [0.42, 0.42, 0.43, null], "900 K": [0.43, 0.43, 0.44, null]}, "highest_power_factor_over_relaxation_time_1e10_W_per_m_K2_s": {"300 K": 2.6, "600 K": 7.2, "900 K": 13}, "doping_at_that_power_factor_per_cm3": {"300 K": 2e+19, "600 K": 6e+19, "900 K": 1e+20}, "seebeck_coefficient_at_that_power_factor_microvolt_per_K": {"300 K": -134, "600 K": -137, "900 K": -139}, "gap_of_these_bands_eV": 4.88}, "ground_state": {"method": "r²SCAN", "program": "dft", "energy_above_hull_meV_per_atom": 0, "magnetic_order": "none"}, "notes_on_the_results": {"notes": ["The bands have a gap of 4.88 eV, against a gap of 4.88 eV without spin–orbit coupling.", "Within 0.3 eV of their bottom, the conduction bands have minima at Γ (one valley).", "The sums count the calculated bands' states within 1.2 eV of the band edges, with BoltzTraP2's limit on the Fermi function's argument (fd._FD_XMAX) set to 60. For the second set, our script finds the mean squared velocity at each energy in bins of 0.005 meV, on up to eight randomly shifted k-meshes.", "BoltzTraP2 interpolated the bands from 433 k-points that symmetry leaves distinct, and misses further points near the edges by about 1 meV. The crystal's lattice planes lie up to 10.4 Å apart, so each k-point near a band edge was put on a line of 12 across the zone, at right angles to those planes. As a check, the sums were repeated with lines of half as many, and with a Fourier series that is smoother from one line to the next, each time with other random shifts. That changes the given tables of Seebeck coefficients and conductivities by 5% or less, with a coefficient's size taken as at least 86 μV/K and at most 500.", "A null Seebeck coefficient at one doping is where the Fermi level would lie over 0.5 eV beyond the gap, which wasn't calculated."]}, "run_times": {"this_property": ["r²SCAN+SOC single point with band energies, 3 runs (28 atoms, 24 k-points): from 43 s (bands at 32 k-points) to 1.8 min (bands at 109 k-points) on 16 vCPUs (AMD EPYC), summing to 3.5 min.", "r²SCAN+SOC single point with band energies, 2 runs (28 atoms, 24 k-points): 1.8 min (bands at 148 k-points) and 2.0 min (bands at 149 k-points) on 16 vCPUs (Intel Xeon).", "BoltzTraP2, band interpolation and Boltzmann transport, 3 runs (28 atoms, 36 bands): from 34 s to 35 s (both of those: 433 irreducible k-points) on 4 vCPUs (AMD EPYC), summing to 1.7 min.", "BoltzTraP2, band interpolation and search for valleys (28 atoms, 36 bands, 142 irreducible k-points): 3 s on 4 vCPUs (AMD EPYC).", "Together these used 2.1 vCPU-hours."]}}